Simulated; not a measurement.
{"formula": "MgMn5Ti(PO4)6", "space_group": "P1", "property": "orbital make-up of the electronic states", "method": {"name": "r²SCAN+U (U = 1.7 eV on Mn and 1.4 eV on Ti), with Löwdin's projections of the states", "program": "our DFT code", "known_error": "In our tests on eleven compounds of Cr to Ni, VASP's U, which acts on other orbitals than our DFT code's, gave the d states 1 to 9 points more of the valence edge, in one made the lowest empty state another band's, and moved the d states' centre up by up to 0.4 eV and the anion's p down by up to 0.6 in the five where those were compared, while another choice of orbitals often changes a share by 10 to 60% of itself."}, "notes": ["Our DFT code projects the states on free atoms' orbitals, made orthogonal by Löwdin's method, and our own script averages over energy, so counts and shares are approximate.", "A shell's centre is the mean energy of the middle 80% of its filled states, over all its element's atoms, and its marks are the means around their 10% and 90% points. Its count includes its share of the bonds, so a formally empty shell has one too.", "What a shell has below the lowest energy that is counted, as in the 2s bands of N, O and F, is left out, so its count can be short.", "Energies are from the valence-band top, and states are counted down to −12 eV. A shell may have gaps between its marks, so its centre is a mean and needn't be a level. Weight in a distant band can pull a mark far out, and the centre too.", "The U lowers the filled states of the shell that it acts on and raises the empty ones, so these figures depend on its size.", "The shares of the highest filled and the lowest empty state are means over any states that are degenerate with them. Those within 0.3 eV can differ, since a flatter band nearby can outweigh that state.", "The rest of the states lies in shells that aren't named, such as most elements' outer s, or in no orbital, as between the atoms. Most metals' empty p shells aren't projected on, so their neighbours' counts and shares take in part of that weight.", "The remaining notes are on the crystal's structure and ground state.", "In our tests on oxides of divalent Mn or Ni, the gap in r²SCAN with a U was mostly too narrow, by up to 1.8 eV.", "r²SCAN+U can choose the wrong magnetic order, or give one to a crystal that really has none."], "caution": "The crystal's structure or ground state is in some doubt; see the notes after the results.", "values": {"filled_shells": {"Mn 3d": {"electrons_per_atom": 5.0, "centre_eV": -3.26, "lower_mark_eV": -6.3, "upper_mark_eV": -1.0}, "Ti 3d": {"electrons_per_atom": 1.9, "centre_eV": -5.5, "lower_mark_eV": -8.9, "upper_mark_eV": -2.6}, "P 3p": {"electrons_per_atom": 1.0, "centre_eV": -6.53, "lower_mark_eV": -7.9, "upper_mark_eV": -3.6}, "O 2p": {"electrons_per_atom": 5.1, "centre_eV": -4.36, "lower_mark_eV": -7.9, "upper_mark_eV": -1.8}}, "shares_within_0.3_eV_of_the_valence_band_top_percent": {"Mn 3d": 59, "O 2p": 34, "P 3p": 1, "the rest": 6}, "shares_within_0.3_eV_of_the_conduction_band_bottom_percent": {"Mn 3d": 56, "O 2p": 31, "Ti 3d": 3, "P 3p": 2, "the rest": 8}, "shares_of_the_highest_filled_state_percent": {"Mn 3d": 57, "O 2p": 36, "P 3p": 1, "the rest": 6}, "shares_of_the_lowest_empty_state_percent": {"Mn 3d": 55, "O 2p": 29, "Ti 3d": 5, "P 3p": 2, "the rest": 9}, "other_spins_edge_below_the_valence_band_top_eV": 0.58, "other_spins_edge_above_the_conduction_band_bottom_eV": 0.53, "top_and_bottom_have_opposite_spins": true}, "structure": {"cell": {"a": 8.39, "b": 8.567, "c": 8.632, "alpha": 60.4, "beta": 60.82, "gamma": 88.99}, "sites": [["Mg", "1a", 0.0042, -0.0015, -0.0046], ["Mn", "1a", 0.2406, 0.3851, 0.4927], ["Mn", "1a", 0.2935, 0.7148, 0.8019], ["Mn", "1a", 0.67, 0.5131, 0.2185], ["Mn", "1a", 0.7216, 0.8552, 0.5467], ["Mn", "1a", 0.8027, 0.2307, 0.7819], ["Ti", "1a", 0.1891, 0.0239, 0.2186], ["P", "1a", 0.4618, 0.1101, 0.7248], ["P", "1a", 0.4939, 0.4222, 0.0068], ["P", "1a", 0.5293, 0.8293, 0.2851], ["P", "1a", 0.9669, 0.6244, 0.3001], ["P", "1a", 0.9952, 0.3297, 0.0043], ["P", "1a", 0.9947, 0.8975, 0.7076], ["O", "1a", 0.0152, 0.3059, 0.8288], ["O", "1a", 0.0365, 0.4733, 0.4211], ["O", "1a", 0.0376, 0.0728, 0.7092], ["O", "1a", 0.0907, 0.7351, 0.0559], ["O", "1a", 0.1758, 0.4709, 0.9053], ["O", "1a", 0.1656, 0.8212, 0.6674], ["O", "1a", 0.2774, 0.0497, 0.9482], ["O", "1a", 0.3197, 0.2574, 0.114], ["O", "1a", 0.3667, 0.9109, 0.2634], ["O", "1a", 0.4389, 0.2764, 0.563], ["O", "1a", 0.4733, 0.4144, 0.1979], ["O", "1a", 0.4638, 0.9492, 0.6894], ["O", "1a", 0.4858, 0.6425, 0.305], ["O", "1a", 0.478, 0.6148, 0.8656], ["O", "1a", 0.5241, 0.7935, 0.4782], ["O", "1a", 0.6397, 0.1441, 0.7182], ["O", "1a", 0.6774, 0.4025, 0.8688], ["O", "1a", 0.7236, 0.9662, 0.0878], ["O", "1a", 0.767, 0.5397, 0.3683], ["O", "1a", 0.8144, 0.3667, 0.1294], ["O", "1a", 0.8068, 0.7549, 0.9022], ["O", "1a", 0.9594, 0.782, 0.3461], ["O", "1a", 0.983, 0.1264, 0.1684], ["O", "1a", 0.9862, 0.9634, 0.5066]], "relaxed_in": "r²SCAN+U (U = 1.7 eV on Mn and 1.4 eV on Ti)", "starting_structure": "a calculated one from the Materials Project"}, "ground_state": {"method": "r²SCAN+U", "program": "our DFT code", "energy_above_hull_meV_per_atom": 53, "magnetic_order": "ferrimagnetic", "kind_of_order_is_decided_in_this_method": false}, "notes_on_the_results": {"notes": ["The remaining notes are on the crystal's structure and ground state.", "The magnetic order is undecided, since the lowest states are too close to rank with confidence.", "The electrons with a U may settle in several states, and this is the lowest that a search found in this cell."]}, "run_times": {"this_property": ["Our DFT code, r²SCAN+U single point with density of states (37 atoms, 100 k-points, 576-point k-mesh for the density of states, spin-polarised): 23 min on 16 vCPUs (Intel Xeon)."]}}